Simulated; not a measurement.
{"formula": "LaPdGa6", "space_group": "P4/mmm", "property": "surface energy and work function", "of": {"face": "(0 0 1)", "termination": "half a plane of La, with Ga at 1.21 Å beneath it as cut"}, "method": {"name": "r²SCAN on a slab", "program": "dft", "known_error": "In our r²SCAN tests, work functions were 0.2 eV too low on average and up to 0.7 (37 faces of 16 crystals), and five elements' mean surface energies within 21% of measurement; compounds' are untested."}, "notes": ["The surface stress is rough: in our test on one face of a metal, it went from 0.8 to 1.9 N/m with the mesh and the thickness.", "The cut leaves half of one plane on each side, and a face that ends in a whole plane can have very different values.", "The cut breaks 41.6 La–Ga (3.33 to 3.40 Å) and 5.2 Ga–Ga (2.42 Å) bonds per nm², for the two new faces together.", "The slab is bare and stoichiometric. A learned potential (PET-OMat) chose its cut and starting positions, from which r²SCAN relaxed it. A reconstruction may have been missed, and no other thickness was tried."], "structure": {"cell": {"a": 4.386, "c": 7.888}, "sites": [["La", "1a", 0, 0, 0], ["Pd", "1b", 0, 0, 0.5], ["Ga", "2h", 0.5, 0.5, 0.1536], ["Ga", "4i", 0, 0.5, 0.3298]], "relaxed_in": "r²SCAN", "starting_structure": "a calculated one from the Materials Project", "slab": {"atoms": 32, "thickness_A": 15.8, "surface_cell": {"a": 4.39, "b": 8.77, "gamma": 90.0}}}, "values": {"surface_energy_J_per_m2": 1.16, "work_function_eV": 3.29, "tensile_surface_stress_averaged_over_directions_N_per_m": 2.4, "outer_atoms_move_out_from_slab_middle_A": {"La": -0.37}}, "ground_state": {"method": "r²SCAN", "program": "dft", "energy_above_hull_meV_per_atom": 0, "magnetic_order": "none"}, "notes_on_the_results": {"notes": ["Another cut of this face gives 1.17 J/m², as the mean of its two sides."]}, "run_times": {"this_property": ["The learned potential PET-OMat, first guess at the structure, which DFT may not use (8 atoms): 7 s on 4 vCPUs (Intel Xeon).", "The learned potential PET-OMat, screening and relaxations of candidate slabs, 3 runs (at most 112 atoms): from 44 s (1 face) to 4.3 min (12 faces) on 16 vCPUs, summing to 5.9 min.", "r²SCAN relaxation in a fixed cell, 4 runs (cell with vacuum): from 20 s (24 atoms, 45 k-points, 5 steps) to 80 s (32 atoms, 45 k-points, 6 steps) on 16 vCPUs (AMD EPYC), summing to 3.6 min.", "r²SCAN single point, 6 runs: from 19 s (16 atoms, 819 k-points) to 68 s (32 atoms, 91 k-points, cell with vacuum) on 16 vCPUs (AMD EPYC), summing to 3.7 min.", "r²SCAN single point, 2 runs (8 atoms): 39 s (1,365 k-points) and 89 s (1,495 k-points) on 4 vCPUs (AMD EPYC).", "Together these used 3.7 vCPU-hours.", "These runs were for 4 cuts of its faces together."]}}